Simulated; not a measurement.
{"formula": "Tl4CeBi3S8", "space_group": "R-3m", "property": "altermagnetism and spin splitting", "method": {"name": "r²SCAN+rVV10", "program": "dft", "known_error": "Its classing of a given order agreed with a second analysis for all 137 antiferromagnets in our tests, so it is as sure as the calculated order and structure."}, "notes": ["These values belong to the calculated collinear order, which may well not be the real one, and another order would have others.", "The values leave out spin–orbit coupling.", "The remaining notes are on the crystal's structure and ground state.", "r²SCAN leaves the 4f electron of trivalent Ce at the Fermi level, which can make an insulator a metal. A partly filled 4f shell has several states in r²SCAN, and a calculation can end in one that is up to 0.1 eV per atom above the lowest.", "Beside the open 4f shell of trivalent Ce, Eu or Yb, the gap in r²SCAN+rVV10 usually opens at the 4f levels, and was 4 to 8 times too narrow in our tests on five oxides.", "r²SCAN+rVV10 can choose the wrong magnetic order, or give one to a crystal that really has none."], "caution": "The crystal's structure or ground state is in some doubt; see the notes after the results.", "values": {"is_altermagnet": false, "largest_spin_moment_within_a_sphere_μB": 0.97}, "structure": {"cell": {"a": 8.241, "c": 22.105}, "sites": [["Tl", "3a", 0, 0, 0], ["Tl", "9e", 0.5, 0, 0], ["Ce", "3b", 0, 0, 0.5], ["Bi", "9d", 0.5, 0, 0.5], ["S", "6c", 0, 0, 0.2375], ["S", "18h", 0.167, 0.833, 0.5701]], "relaxed_in": "r²SCAN+rVV10", "starting_structure": "a calculated one from the Alexandria database"}, "ground_state": {"method": "r²SCAN+rVV10", "program": "dft", "energy_above_hull_meV_per_atom": 0, "magnetic_order": "antiferromagnetic", "kind_of_order_is_decided_in_this_method": false}, "notes_on_the_results": {"notes": ["In the calculated order, spins are opposed in 2/3 of the Ce–Ce pairs at 8.24 Å and in 1/3 at 8.77 Å. The real crystal's pattern can be another.", "It isn't an altermagnet, since a translation takes one spin's atoms to the other's, which makes the two spins' bands the same at every k-point. None of the orders that were searched is one.", "The remaining notes are on the crystal's structure and ground state.", "The magnetic order is undecided, since the lowest states are too close to rank with confidence. The spins lie 8.2 Å or more apart and hardly couple, so they would be paramagnetic at all but the lowest temperatures."]}}